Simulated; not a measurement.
{"what": "the O 1s and Ga 2p XPS lines at a defect", "defect": "a dangling bond on Ga, backed by two As and one O", "passivant": "OH", "place": "0.4 Å into the In₀.₅Ga₀.₅As from interface 1, the upper cation-terminated (001) face of In₀.₅Ga₀.₅As under Al₂O₃", "stack": "Al₂O₃ on cation-terminated In₀.₅Ga₀.₅As(001)", "series": ["XPS lines: one dangling bond's passivants (at H114, a dangling bond on Ga, backed by two As and one O) in a stack of Al₂O₃ on cation-terminated In₀.₅Ga₀.₅As(001), by the passivant"], "model": "The clean cell has 262 atoms and is 11.8 × 11.7 Å in the plane. It repeats 19 Å of In₀.₅Ga₀.₅As and 13 Å of amorphous Al₂O₃, with no vacuum. The cell is a periodic stack of 19 Å of In₀.₅Ga₀.₅As(001), at its own r²SCAN lattice in the plane, and 13 Å of amorphous Al₂O₃, of about 3.2 g/cm³. The alloy is ordered, with In and Ga in alternate planes that are normal to the interface. The channel's two faces have 19 In–O, 14 Ga–O and 2 Ga–H bonds. The film has just enough oxygen to close every shell. The learned potentials NEP89 and PET-MAD melted the film and cooled it over about 140 ps, with restraints that kept the faces' chosen bonds, the layers and a small dipole, and kept it from crystallising. It was chosen from several such quenches for a clean gap and a weak field in the channel, in r²SCAN. r²SCAN made and undid 12 defects in it, to let it settle, and relaxed its atoms and its period. A real interface has many local structures, and this is only one model. The disorder of so small a cell leaves a built-in field of about 0.5 V/nm in the film, in HSE06, which shifts its levels with depth.", "method": "XPS binding energies by ΔSCF in VASP 6.6.1, with plane waves to 420 eV and PAW potentials, in the screened hybrid HSE06, the meta-GGA r²SCAN and the GGA PBEsol, each self-consistent. A binding energy is the total energy with one core electron taken from one atom, less the ground state's, with the atoms held. The valence electrons relax about the hole. The hole is spherical and has no spin, and the other core electrons are frozen, so there are no multiplets, spin–orbit splittings, satellites or widths. The structures were relaxed beforehand in our DFT code's HSE06. The runs have the one k-point (¼, ¼, ¼). The electron leaves the cell, and the hole's periodic images are removed by this study's own solution of Komsa and Pasquarello's model, with the layers' calculated optical permittivities. That leaves a lone hole at its nearest interface, with the thick layer on each side going on for ever, and with any layer of under 8.5 Å between them as it is. No layer has free carriers. The defect has the lowest form that a search found near its site, from starts that were built by rule or proposed by learned potentials. It's named as it was built, and its bonds show what it became. Only a few of the added and near atoms have a hole. Most near ones were picked for a bond to an added atom or for the largest change of their potential in our DFT code, so they aren't typical. Each charge has the spin that a search for lower electronic states found in our DFT code, and keeps it with the hole. Of the charges that stayed at the defect, those given are up to three that HSE06 has lowest as the Fermi level crosses the gap of In₀.₅Ga₀.₅As, with the one at its top, and the neutral one of a bare O vacancy. None under −4 was tried, and those over +4 only for some impurities and added protons. The defect's own images are removed by that model too, with static permittivities, and its cell is lined up with the clean stack at the far atoms. The PAW files are Al_GW, As_GW, Ga_d, H, In_d and O. VASP's warning from BRMIX comes once, as a charged cell's run starts from neutral atoms' densities, and is harmless there. Where mixing didn't settle, a run went on by direct minimisation, and any error from FEXCP is that first try's.", "known_errors": "Against measurements, this study's HSE06 values (r²SCAN's at metals) were off on average by 0.32 eV (28.4%) in 55 shifts of atoms at interfaces or defects (with the right sign in 50 of the 51 of 0.3 eV or more), 0.33 eV (12.1%) in 16 shifts between layers (with the right sign in 16 of the 16 of 0.3 eV or more) and 0.42 eV (42% of a typical shift of 1 eV) in 38 lines counted from another element's or from a metal's Fermi level. Our marks are 25% with nine right signs in ten for each of the first two groups, and 0.5 eV for the third. By those, the first misses. Without GeO₂'s values, whose miss led us to change Ge's PAW file, the first group was 0.29 eV (26.6%) off, and the first misses. 49 more measured values have no calculated one. A measured peak's assignment to a bonding is itself often inferred, and some were measured on another shell, as Ga's and Ge's 3d. Of the shifts in the first two groups, O's 12 were 0.50 eV (32.1%) off; Ga's 6 were 0.39 eV (55%) off, too small. As a test of the frozen core, HSE06's shifts between gas molecules were set against all-electron ΔSCF in PySCF: O 1s was, on average over 15 shifts, 0.02 eV (1%) off; Ga 2p was, on average over 2 shifts, 0.08 eV (5%) too large. In r²SCAN, a cell of twice the area moved six shifts in three clean stacks by up to 0.04 eV (4% of a shift of 1 eV), and a 4 × 4 mesh of k-points by up to 0.01. A shift between two layers includes this model's interface dipole. Its error can only be judged from the band offsets, which have the functional's own error too. In our DFT code's HSE06 its barrier for holes from In₀.₅Ga₀.₅As into amorphous Al₂O₃, as a mean over its interfaces, is 0.50 eV (19%) under one laboratory's measurement. Over this study's defects the size checks average 0.02, 0.03 and 0.07 eV at charges 0, ±1 and ±2 (about 9, 3 and 6% of the initial-state changes), though far-reaching forms have none. At ±3 and ±4, where few have one, the correction for the defect's images averages 0.4 eV (25%). No higher charge has one, so those are the least sure. ", "conventions": "A shift is positive where the binding energy is higher, and counts from a layer's mean line in the clean stack: O 1s from that of the amorphous Al₂O₃ and Ga 2p from that of the In₀.₅Ga₀.₅As. A mean line is that of the layer's regular inner atoms, with their mean initial state and the mean screening of up to three of them. A shift's initial-state part is that of the core's Kohn–Sham level in the ground state, and its final-state part is the rest, which comes from how the hole is screened. Each binding energy is calculated as a difference from the same line in a gas, and put on an absolute scale by the measured O 1s at 539.9 eV in H₂O (as given in Huang, J. Chem. Theory Comput., 20, 7990, 2024). A shift uses no measured value. The valence edge of In₀.₅Ga₀.₅As is its bulk's, at the layer's middle in the clean stack, in each functional's own bands, and a crystal's includes spin–orbit coupling. Its distance from this cell's last filled level is our DFT code's, with r²SCAN's for PBEsol. A measurement from the Fermi level is higher by that level's height over the edge. An IAO charge is an atom's charge in our DFT code's intrinsic atomic orbitals, in HSE06, without the hole. Atoms keep their numbers in the clean stack. A depth counts from the plane that divides two layers, which an interface's own atoms can lie on either side of. Interface 1 is the upper cation-terminated (001) face of In₀.₅Ga₀.₅As under Al₂O₃. Interface 2 is the lower cation-terminated (001) face of In₀.₅Ga₀.₅As under Al₂O₃. Added atoms follow the last. A change is an atom's binding energy with the defect, less its own in the clean stack. Places in Å count from the defect's centre, with z across the layers.", "mean_lines_of_the_clean_stack": [{"line": "Ga 2p", "layer": "In₀.₅Ga₀.₅As", "inner_atoms": 20, "of_which_a_hole_counts_in_the_mean": 1, "shift_eV": "the zero", "Ga 2p binding energy from the valence edge of In₀.₅Ga₀.₅As, less that of gaseous GaCl₃ from the vacuum, eV": {"HSE06": -9.54, "r²SCAN": -9.33, "PBEsol": -9.05}, "standard_deviation_of_their_initial_state_shifts_in_PBEsol_eV": 0.04, "slope_of_the_layer's_initial_state_shifts_along_z_in_PBEsol_eV_per_nm": 0.04, "part of the line that is screening by the other layers, in the continuum model, eV": 0.02}, {"line": "O 1s", "layer": "amorphous Al₂O₃", "inner_atoms": 50, "of_which_a_hole_counts_in_the_mean": 3, "shift_eV": "the zero", "O 1s binding energy from the valence edge of In₀.₅Ga₀.₅As, eV": {"HSE06": 530.66, "r²SCAN": 530.93, "PBEsol": 531.13}, "standard_deviation_of_their_initial_state_shifts_in_PBEsol_eV": 0.35, "slope_of_the_layer's_initial_state_shifts_along_z_in_PBEsol_eV_per_nm": -0.34, "part of the line that is screening by the other layers, in the continuum model, eV": -0.15}], "the_same_atoms_in_the_clean_stack": [{"atom": "Ga102", "place": "0.5 Å into the In₀.₅Ga₀.₅As from interface 1", "bonds_angstrom": {"H114": 1.555, "O108": 1.911, "As94": 2.46, "As93": 2.585}, "iao_charge": 0.43, "Ga 2p shift, eV": {"HSE06": 0.02, "r²SCAN": 0.01, "PBEsol": -0.05}, "parts_of_PBEsol's_shift_eV": {"initial_state": -0.46, "final_state": 0.41}}, {"atom": "O231", "place": "2.3 Å into the amorphous Al₂O₃ from interface 1", "bonds_angstrom": {"Al145": 1.765, "Al147": 1.797, "Al188": 1.842}, "bond_angles_degrees": [96, 116, 136], "iao_charge": -0.91, "O 1s shift, eV": {"HSE06": -0.22, "r²SCAN": -0.24, "PBEsol": -0.24}, "parts_of_PBEsol's_shift_eV": {"initial_state": -0.04, "final_state": -0.2}}], "with_the_defect": [{"charge": "0", "net_spin_moment_mu_B": 0, "Fermi levels at which our DFT code's HSE06 has it lowest of the charges that stayed at the defect, in eV over the valence edge of In₀.₅Ga₀.₅As where that layer comes nearest, in a gap of 0.52 eV": [0.0, 0.52], "place": "0.2 Å into the amorphous Al₂O₃ from interface 1", "new_bonds_angstrom": {"Ga102–O263": 1.83, "O263–H264": 0.96}, "atoms_with_a_hole": [{"atom": "O263", "which": "added", "place": "0.3 Å into the amorphous Al₂O₃ from interface 1", "bonds_angstrom": {"H264": 0.963, "Ga102": 1.827}, "bond_angles_degrees": [110], "iao_charge": -0.79, "O 1s shift, eV": {"HSE06": -0.54, "r²SCAN": -0.57, "PBEsol": -0.66}, "parts_of_PBEsol's_shift_eV": {"initial_state": 0.14, "final_state": -0.8}}, {"atom": "Ga102", "which": "bonded to the added O", "place": "0.6 Å into the In₀.₅Ga₀.₅As from interface 1", "bonds_angstrom": {"O263": 1.827, "O108": 1.916, "As94": 2.459, "As93": 2.533}, "iao_charge": 0.71, "Ga 2p shift, eV": {"HSE06": 0.09, "r²SCAN": 0.05, "PBEsol": -0.03}, "parts_of_PBEsol's_shift_eV": {"initial_state": -0.65, "final_state": 0.62}, "change_eV": {"HSE06": 0.07, "r²SCAN": 0.04, "PBEsol": 0.02}, "parts_of_PBEsol's_change_eV": {"initial_state": -0.19, "final_state": 0.21}}, {"atom": "O231", "which": "2.9 Å from the defect's centre", "place": "2.3 Å into the amorphous Al₂O₃ from interface 1", "bonds_angstrom": {"Al145": 1.779, "Al147": 1.813, "Al188": 1.866}, "bond_angles_degrees": [95, 114, 136], "iao_charge": -0.9, "O 1s shift, eV": {"HSE06": -0.06, "r²SCAN": -0.08, "PBEsol": -0.08}, "parts_of_PBEsol's_shift_eV": {"initial_state": 0.19, "final_state": -0.27}, "change_eV": {"HSE06": 0.15, "r²SCAN": 0.16, "PBEsol": 0.15}, "parts_of_PBEsol's_change_eV": {"initial_state": 0.23, "final_state": -0.08}}], "near_atoms_angstrom": {"O263": [0.13, 0.55, 0.13], "H264": [0.78, 0.09, 0.66], "Ga102": [-0.91, -0.64, -0.79], "O108": [-1.87, -1.93, 0.25], "O231": [1.73, -0.96, 2.13], "As94": [0.62, -1.93, -2.21], "O182": [-1.15, -0.39, 2.84], "As93": [-2.16, 1.07, -2.18], "O111": [2.88, 1.14, 1.12], "Al241": [-1.7, -2.0, 2.07], "Al147": [0.57, -0.19, 3.29], "Al145": [3.3, -0.53, 1.42], "In99": [2.46, 2.68, -0.36], "O256": [-0.14, -2.99, 2.44], "O107": [3.72, -1.36, -0.07], "In97": [2.53, -2.99, -0.65], "O155": [1.25, 1.43, 3.58], "O109": [1.91, -3.45, 1.27], "Al202": [2.6, 2.04, 2.59], "Al188": [1.69, -2.63, 2.95], "In101": [-3.65, -3.07, -0.39]}, "PBEsol's initial-state changes of the near atoms' lines, with no hole, eV": {"Ga102 2p": -0.19, "O108 1s": 0.0, "O231 1s": 0.23, "As94 3d": -0.03, "O182 1s": -0.03, "As93 3d": 0.02, "O111 1s": -0.04, "Al241 2p": 0.01, "Al147 2p": 0.07, "Al145 2p": 0.07, "In99 3d": -0.04, "O256 1s": 0.0, "O107 1s": 0.01, "In97 3d": 0.01, "O155 1s": 0.01, "O109 1s": 0.0, "Al202 2p": 0.03, "Al188 2p": 0.06, "In101 3d": 0.04}}], "agreement_of_the_functionals_on_the_changes": {"margin": 0.1, "all methods": {"on_each_atom's_sign": {"agree": 1, "disagree": 0, "too_close_to_tell": 1}, "on_each_pair's_order": {"agree": 0, "disagree": 0, "too_close_to_tell": 1}}, "r²SCAN against HSE06": {"on_each_atom's_sign": {"agree": 1, "disagree": 0, "too_close_to_tell": 1}, "on_each_pair's_order": {"agree": 0, "disagree": 0, "too_close_to_tell": 1}, "mean_difference": -0.01, "mean_absolute_difference_as_percent_of_the_mean_size": 18.2, "mean_absolute_difference_in_changes_between_atoms_as_percent_of_their_mean_size": null}, "PBEsol against HSE06": {"on_each_atom's_sign": {"agree": 1, "disagree": 0, "too_close_to_tell": 1}, "on_each_pair's_order": {"agree": 0, "disagree": 0, "too_close_to_tell": 1}, "mean_difference": -0.025, "mean_absolute_difference_as_percent_of_the_mean_size": 22.7, "mean_absolute_difference_in_changes_between_atoms_as_percent_of_their_mean_size": null}}, "median minutes for one hole on 32 CPUs, with each functional starting from the last one's orbitals": {"PBEsol": 6.1, "r²SCAN": 8.4, "HSE06": 46.7}, "run_times": ["single points of the ground state in VASP, in PBEsol, then r²SCAN, then HSE06, 2 runs (262 to 263 atoms): 5,281 to 5,646 s each on 32 vCPUs (AMD EPYC).", "single points with a core hole in VASP, in PBEsol, then r²SCAN, then HSE06, 9 runs (262 to 263 atoms): 2,901 to 5,017 s each on 32 vCPUs (AMD EPYC, Intel Xeon)."]}